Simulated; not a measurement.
{"formula": "Na3Li2AgCl6", "space_group": "C2/m", "property": "electric field gradients and quadrupole couplings", "method": {"name": "r²SCAN", "program": "dft", "known_error": "In our tests on 74 crystals, 83 quadrupole couplings of various elements lay typically 10% from the measured ones, and within 25% four times in five, though small ones can be far off."}, "notes": ["The gradients are for atoms at rest. Vzz is the tensor's principal value of largest size. A coupling is the size of eQVzz/h, for the isotope's tabulated quadrupole moment Q (Stone, IAEA, INDC(NDS)-0833, 2021). A site's number counts its element's sites in the structure's order.", "The remaining notes are on the crystal's structure and ground state.", "r²SCAN puts Cu's and Ag's filled d levels too high, so such a compound's gap is typically 1 to 2 eV too narrow, and can close."], "caution": "Some of these results are doubtful; see the notes after them.", "values": {"sites": {"Na1": {"Vzz_1e21_V_per_m2": -0.44, "asymmetry": 0.24, "isotope": "23Na", "quadrupole_coupling_size_MHz": 1.12, "highest_NQR_line_MHz": 0.564}, "Na2": {"Vzz_1e21_V_per_m2": -0.23, "asymmetry": 0.96, "isotope": "23Na", "quadrupole_coupling_size_MHz": 0.585, "highest_NQR_line_MHz": 0.335}, "Li": {"Vzz_1e21_V_per_m2": 0.014, "asymmetry": 0.27, "isotope": "7Li", "quadrupole_coupling_size_MHz": 0.014, "highest_NQR_line_MHz": 0.007}, "Ag": {"Vzz_1e21_V_per_m2": 1.82, "asymmetry": 0.21}, "Cl1": {"Vzz_1e21_V_per_m2": 1.56, "asymmetry": 0.2, "Vzz_axis": "along its bonds to Ag and Na", "isotope": "35Cl", "quadrupole_coupling_size_MHz": 3.07, "highest_NQR_line_MHz": 1.55}, "Cl2": {"Vzz_1e21_V_per_m2": 1.74, "asymmetry": 0.06, "Vzz_axis": "towards a neighbouring Ag", "isotope": "35Cl", "quadrupole_coupling_size_MHz": 3.45, "highest_NQR_line_MHz": 1.72}}}, "structure": {"cell": {"a": 6.689, "b": 11.58, "c": 6.67, "beta": 109.63}, "sites": [["Na", "2a", 0, 0, 0], ["Na", "4g", 0, 0.3374, 0], ["Li", "4h", 0, 0.169, 0.5], ["Ag", "2d", 0, 0.5, 0.5], ["Cl", "4i", 0.2326, 0, 0.7374], ["Cl", "8j", 0.2521, 0.3267, 0.7359]], "relaxed_in": "r²SCAN", "starting_structure": "a calculated one from the Alexandria database"}, "ground_state": {"method": "r²SCAN", "program": "dft", "energy_above_hull_meV_per_atom": 17, "magnetic_order": "none"}, "notes_on_the_results": {"notes": ["By Löwdin's projections, Cl1's p orbital along the axis of Vzz holds 1.90 electrons, and the two across it 1.92 each on average; Cl2's p orbital along the axis of Vzz holds 1.90 electrons, and the two across it 1.93 each on average. These counts move charge from anions to cations, so they compare only between sites with like neighbours, and to about 0.03 electron. In our tests an imbalance of under 0.2 electron followed the gradient poorly.", "Where the asymmetry is near 1, Vzz's sign and axis say little."]}, "run_times": {"this_property": ["r²SCAN single point with electric field gradients (12 atoms, 180 k-points): 27 s on 4 vCPUs (Intel Xeon).", "r²SCAN single point (12 atoms, 180 k-points): 38 s on 4 vCPUs (Intel Xeon).", "Together these used 4.3 vCPU-minutes."]}}